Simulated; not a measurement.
{"formula": "Se", "space_group": "P3_221", "property": "the electronic and static permittivities, Born charges and optical vibrations at Γ", "method": {"name": "the dielectric response, starting from the crystal as relaxed in revPBE", "program": "our DFT code", "run_in": "revPBE", "as_run": ["Our DFT code calculated the response to a field and the vibrations at Γ by perturbation theory in revPBE, for the relaxed crystal. The k-mesh may be coarse for the vibrations. It wasn't refined further, since a small error in their forces would change the static permittivity by under 4%."], "by_quantity": ["birefringence: revPBE, of the electrons alone, at long wavelengths; in size", "refractive index: revPBE, of the electrons alone, at long wavelengths"], "in_general": "Perturbation theory gives the electronic permittivity and, except in most magnets, the Born charges. Where it can't take the ground state's functional, another stands in. Harmonic vibrations give the ions' part. Against measurements, r²SCAN's electronic permittivity was typically 5% off (HSE06's 2%), at worst 31% high or 66% low, and the top frequency 3%. Across 120 crystals, r²SCAN's static permittivity was typically 4% off below 20, and 21% above. Our DFT code gives the electrons' response and force constants. A repeat uses VASP. Our own scripts take slopes where runs give only forces or Berry phases, impose symmetry and sum rules, find the modes, and apply Gonze and Lee's formulas."}, "notes": ["Our DFT code calculated the response to a field and the vibrations at Γ by perturbation theory in revPBE, for the relaxed crystal. The k-mesh may be coarse for the vibrations. It wasn't refined further, since a small error in their forces would change the static permittivity by under 4%."], "caution": "Some of these results are doubtful; see the notes after them.", "structure": {"cell": {"a": 6.64, "c": 4.993}, "sites": [["Se", "3a", 0.1469, 0, "2/3"]], "relaxed_in": "revPBE", "starting_structure": "a measured one from the Crystallography Open Database"}, "values": {"electronic_permittivity": 3.13, "static_permittivity": 3.1, "refractive_index": 1.769, "birefringence": 0.963, "lowest_optical_vibration_at_Γ_in_cm⁻¹": 17, "highest_vibration_at_Γ_without_the_longitudinal_shift_in_cm⁻¹": 270, "highest_vibration_at_Γ_with_the_longitudinal_shift_in_cm⁻¹": 270}, "notes_on_the_results": {"notes": ["Electronic permittivity ε∞, with the ions held: 1.93 in the plane of a and b and 5.53 along c, with a mean of 3.13. Well below the gap and above the vibrations, the mean gives a refractive index of 1.769, and the birefringence is 0.963, with the higher index for a field along c.", "Born charges in e, as means over directions: Se 0.00 (principal values −0.14, −0.09 and +0.23).", "Static permittivity, with the ions free and the cell held: 1.94 in the plane of a and b and 5.53 along c, with a mean of 3.14.", "Optical vibrations at Γ, without the longitudinal shift, in cm⁻¹: 17*, 109* (×2), 232* (×2), 270. Those marked * are infrared-active. With the field that a long polar wave brings, the polar vibrations reach 233 cm⁻¹ at most, so the highest frequency is still the 270 of one that isn't polar.", "The lowest frequency is too near zero to tell whether the crystal would distort, since for such a vibration a real one under 20 cm⁻¹ can't be told from an imaginary one."], "on_the_method": {"caveats": ["The lowest frequency is too near zero to tell whether the crystal would distort, since for such a vibration a real one under 20 cm⁻¹ can't be told from an imaginary one.", "Its layers, chains or molecules are all but unbound in this functional, so its volume probably depends on where the relaxation stopped."]}}, "run_times": {"this_calculation": ["Our DFT code, revPBE DFPT Γ-point phonons, permittivity and Born charges with their ground state (3 atoms, 96 k-points, 288-point k-mesh for the field's response in a reduced basis): 97 s on 4 vCPUs (Intel Xeon)."]}}